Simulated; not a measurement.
{"formula": "KAsO3", "space_group": "P-1", "property": "orbital make-up of the electronic states", "method": {"name": "r²SCAN, with Löwdin's projections of the states", "program": "our DFT code", "known_error": "In our tests on 61 crystals, our DFT code and VASP agreed within 0.05 eV on a centre and 1 point on a share nine times in ten, but another choice of orbitals often changes a share by 10 to 60% of itself, and typically moves a centre by 0.1 eV, or by 0.3 for an early metal's d and 0.7 for a metal's p."}, "notes": ["Our DFT code projects the states on free atoms' orbitals, made orthogonal by Löwdin's method, and our own script averages over energy, so counts and shares are approximate.", "A shell's centre is the mean energy of the middle 80% of its filled states, over all its element's atoms, and its marks are the means around their 10% and 90% points. Its count includes its share of the bonds, so a formally empty shell has one too.", "What a shell has below the lowest energy that is counted, as in the 2s bands of N, O and F, is left out, so its count can be short.", "Energies are from the valence-band top, and states are counted down to −12 eV, or −17 for K 3p and As 4s. A shell may have gaps between its marks, so its centre is a mean and needn't be a level. Weight in a distant band can pull a mark far out, and the centre too.", "The shares of the highest filled and the lowest empty state are means over any states that are degenerate with them. Those within 0.3 eV can differ, since a flatter band nearby can outweigh that state.", "The remaining notes are on the crystal's structure and ground state.", "The gap in r²SCAN is typically 20 to 30% too narrow, by our tests."], "caution": "Some of these results are doubtful; see the notes after them.", "values": {"filled_shells": {"K 3p": {"electrons_per_atom": 6.0, "centre_eV": -10.38, "lower_mark_eV": -10.9, "upper_mark_eV": -10.1}, "As 4s": {"electrons_per_atom": 0.5, "centre_eV": -8.07, "lower_mark_eV": -9.3, "upper_mark_eV": -5.0}, "As 4p": {"electrons_per_atom": 1.3, "centre_eV": -4.17, "lower_mark_eV": -7.6, "upper_mark_eV": -1.5}, "O 2p": {"electrons_per_atom": 5.0, "centre_eV": -1.81, "lower_mark_eV": -5.8, "upper_mark_eV": -0.2}}, "shares_within_0.3_eV_of_the_valence_band_top_percent": {"O 2p": 97, "the rest": 2}, "shares_within_0.3_eV_of_the_conduction_band_bottom_percent": {"O 2p": 26, "As 4s": 21, "As 4p": 1, "the rest": 52}, "shares_of_the_highest_filled_state_percent": {"O 2p": 98, "the rest": 2}, "shares_of_the_lowest_empty_state_percent": {"O 2p": 22, "As 4s": 19, "As 4p": 1, "the rest": 58}}, "structure": {"cell": {"a": 7.573, "b": 7.58, "c": 10.319, "alpha": 85.38, "beta": 68.82, "gamma": 73.02}, "sites": [["K", "2i", 0.0897, 0.3977, 0.1609], ["K", "2i", 0.2451, 0.2617, 0.4985], ["K", "2i", 0.2703, 0.949, 0.837], ["As", "2i", 0.1687, 0.8604, 0.2059], ["As", "2i", 0.2698, 0.7631, 0.4765], ["As", "2i", 0.4751, 0.4794, 0.7983], ["O", "2i", 0.0013, 0.7493, 0.2433], ["O", "2i", 0.1143, 0.6407, 0.5442], ["O", "2i", 0.1445, 0.0416, 0.1091], ["O", "2i", 0.1922, 0.9268, 0.3588], ["O", "2i", 0.2409, 0.5401, 0.8941], ["O", "2i", 0.3327, 0.8797, 0.5708], ["O", "2i", 0.4099, 0.7139, 0.122], ["O", "2i", 0.403, 0.3653, 0.2376], ["O", "2i", 0.4987, 0.6267, 0.3581]], "relaxed_in": "r²SCAN", "starting_structure": "a measured one from the Crystallography Open Database"}, "ground_state": {"method": "r²SCAN", "program": "our DFT code", "energy_above_hull_meV_per_atom": 0, "magnetic_order": "none"}, "notes_on_the_results": {"notes": ["The highest energy at which K 3p holds most of the states is −10.04 eV, and the next band begins 0.85 eV above that.", "The rest of the states lies in shells that aren't named, such as most elements' outer s, or in no orbital, as between the atoms. At the conduction-band bottom it is so large that the named shells are a poor description. Most metals' empty p shells aren't projected on, so their neighbours' counts and shares take in part of that weight."]}, "run_times": {"this_property": ["Our DFT code, r²SCAN single point with density of states (30 atoms, 48 k-points, 384-point k-mesh for the density of states): 1.8 min on 16 vCPUs (AMD EPYC)."]}}